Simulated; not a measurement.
{"formula": "C6H4N2O2S3", "space_group": "P2_1/c", "property": "orbital make-up of the electronic states", "method": {"name": "r²SCAN+rVV10, with Löwdin's projections of the states", "program": "our DFT code", "known_error": "In our tests on 61 crystals, our DFT code and VASP agreed within 0.05 eV on a centre and 1 point on a share nine times in ten, but another choice of orbitals often changes a share by 10 to 60% of itself, and typically moves a centre by 0.1 eV, or by 0.3 for an early metal's d and 0.7 for a metal's p."}, "notes": ["Our DFT code projects the states on free atoms' orbitals, made orthogonal by Löwdin's method, and our own script averages over energy, so counts and shares are approximate.", "A shell's centre is the mean energy of the middle 80% of its filled states, over all its element's atoms, and its marks are the means around their 10% and 90% points. Its count includes its share of the bonds, so a formally empty shell has one too.", "What a shell has below the lowest energy that is counted, as in the 2s bands of N, O and F, is left out, so its count can be short.", "Energies are from the valence-band top, and states are counted down to −12 eV. A shell may have gaps between its marks, so its centre is a mean and needn't be a level. Weight in a distant band can pull a mark far out, and the centre too.", "The shares of the highest filled and the lowest empty state are means over any states that are degenerate with them. Those within 0.3 eV can differ, since a flatter band nearby can outweigh that state.", "The rest of the states lies in shells that aren't named, such as most elements' outer s, or in no orbital, as between the atoms.", "The remaining notes are on the crystal's structure and ground state.", "In a crystal of molecules, the gap in r²SCAN+rVV10 was typically 35 to 45% narrower than by G₀W₀ in our tests."], "structure": {"cell": {"a": 5.64, "b": 21.466, "c": 7.548, "beta": 112.72}, "sites": [["C", "4e", 0.0091, 0.0679, 0.2945], ["C", "4e", 0.1373, 0.5877, 0.5127], ["C", "4e", 0.2322, 0.0603, 0.2634], ["C", "4e", 0.3122, 0.2257, 0.2621], ["C", "4e", 0.4337, 0.7174, 0.2089], ["C", "4e", 0.4555, 0.6814, 0.7361], ["H", "4e", -0.0075, 0.0625, 0.4317], ["H", "4e", 0.1703, 0.191, 0.2549], ["H", "4e", 0.3375, 0.6728, 0.1879], ["H", "4e", 0.4212, 0.0478, 0.3647], ["O", "4e", 0.2196, 0.6, 0.8697], ["O", "4e", 0.4138, 0.0663, 0.715], ["N", "4e", 0.201, 0.5837, 0.3638], ["N", "4e", 0.302, 0.7294, 0.7078], ["S", "4e", 0.1793, 0.0731, 0.0291], ["S", "4e", 0.2335, 0.1976, 0.7356], ["S", "4e", 0.3601, 0.6039, 0.746]], "relaxed_in": "r²SCAN+rVV10", "starting_structure": "a measured one from the Crystallography Open Database"}, "values": {"filled_shells": {"C 2p": {"electrons_per_atom": 2.8, "centre_eV": -4.47, "lower_mark_eV": -9.2, "upper_mark_eV": -0.4}, "H 1s": {"electrons_per_atom": 0.7, "centre_eV": -6.13, "lower_mark_eV": -9.7, "upper_mark_eV": -3.3}, "O 2p": {"electrons_per_atom": 4.8, "centre_eV": -3.24, "lower_mark_eV": -6.6, "upper_mark_eV": -1.7}, "N 2p": {"electrons_per_atom": 3.5, "centre_eV": -3.33, "lower_mark_eV": -8.7, "upper_mark_eV": -0.8}, "S 3p": {"electrons_per_atom": 3.0, "centre_eV": -3.95, "lower_mark_eV": -8.7, "upper_mark_eV": -1.0}}, "shares_within_0.3_eV_of_the_valence_band_top_percent": {"C 2p": 83, "S 3p": 8, "O 2p": 5, "N 2p": 2, "the rest": 1}, "shares_within_0.3_eV_of_the_conduction_band_bottom_percent": {"C 2p": 42, "S 3p": 26, "N 2p": 20, "O 2p": 3, "the rest": 9}, "shares_of_the_highest_filled_state_percent": {"C 2p": 81, "S 3p": 12, "O 2p": 3, "N 2p": 2, "the rest": 2}, "shares_of_the_lowest_empty_state_percent": {"C 2p": 43, "S 3p": 25, "N 2p": 19, "O 2p": 3, "the rest": 9}}, "ground_state": {"method": "r²SCAN+rVV10", "program": "our DFT code", "energy_above_hull_meV_per_atom": 347, "magnetic_order": "none"}, "run_times": {"this_property": ["Our DFT code, r²SCAN+rVV10 single point with density of states (68 atoms, 60 k-points, 264-point k-mesh for the density of states): 1.7 min on 16 vCPUs (AMD EPYC)."]}}